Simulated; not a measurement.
{"formula": "Ta4AuSiC2", "space_group": "P-6m2", "property": "Mössbauer parameters", "of": {"nucleus": "197Au"}, "method": {"name": "r²SCAN", "program": "dft", "known_error": "Those of linear gold(I) were 11 to 38% too small, and those of square-planar gold(III) up to 1.9 mm/s off, most of all where the measured one is near zero."}, "notes": ["Spin–orbit coupling is left out, which can move the gradients at and beside Ta and Au. In our tests it moved some heavy elements' by next to nothing, and Bi's in Bi₂Se₃ by over half.", "The line was fitted to shifts from −1.47 to +2.45 mm/s, so one outside that range may be further off."], "values": {"sites": {"Au": {"isomer_shift_mm_per_s": null, "quadrupole_splitting_mm_per_s": -4.55, "Vzz_1e21_V_per_m2": -42.9, "asymmetry": 0, "Vzz_axis": "along c"}}}, "structure": {"cell": {"a": 3.201, "c": 12.862}, "sites": [["Ta", "2g", 0, 0, 0.3545], ["Ta", "2h", "1/3", "2/3", 0.1717], ["Au", "1a", 0, 0, 0], ["Si", "1d", "1/3", "2/3", 0.5], ["C", "2i", "2/3", "1/3", 0.2602]], "relaxed_in": "r²SCAN", "starting_structure": "a calculated one from the Open Quantum Materials Database"}, "ground_state": {"method": "r²SCAN", "program": "dft", "energy_above_hull_meV_per_atom": 91, "magnetic_order": "none"}, "notes_on_the_results": {"notes": ["The parameters are for atoms at rest. Velocities are for the γ ray of 77.3 keV. The splitting has the sign of eQVzz, for the ground level's tabulated quadrupole moment Q of +547 mb (Stone, IAEA, INDC(NDS)-0833, 2021).", "At Au the isomer shift comes out as +4.63 mm/s.", "By Löwdin's projections in the DFT code, Au's d orbitals hold 9.53 electrons, and dxy + dx²−y² − (dxz + dyz)/2 − dz² is +0.09, with z along the axis of Vzz. These counts move charge from anions to cations, so they compare only between sites with like neighbours, and to about 0.03 electron. A positive imbalance makes Vzz more positive, but uneven p orbitals, which aren't counted, often outweigh it.", "The isomer shift is against a source in Pt, from the density at the nucleus by a straight line that is fitted to the measured shifts of 12 sites. It misses those by nearly a fifth of their range, so the shift isn't given as a value."]}, "run_times": {"this_property": ["r²SCAN single point with electric field gradients (8 atoms, 4,375 k-points): 2.6 min on 4 vCPUs (Intel Xeon).", "r²SCAN single point with electric field gradients on a coarser k-mesh as a check (8 atoms, 2,000 k-points): 59 s on 4 vCPUs (Intel Xeon).", "r²SCAN single point (8 atoms, 900 k-points): 32 s on 4 vCPUs (Intel Xeon).", "Together these used 16 vCPU-minutes."]}}